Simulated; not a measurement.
{"formula": "C14H16N2S4", "space_group": "C2/c", "property": "electric field gradients and quadrupole couplings", "method": {"name": "r²SCAN+rVV10", "program": "dft", "known_error": "In our tests on 74 crystals, 83 quadrupole couplings of various elements lay typically 10% from the measured ones, and within 25% four times in five, though small ones can be far off."}, "notes": ["The gradients are for atoms at rest. Vzz is the tensor's principal value of largest size. A coupling is the size of eQVzz/h, for the isotope's tabulated quadrupole moment Q (Stone, IAEA, INDC(NDS)-0833, 2021). A site's number counts its element's sites in the structure's order.", "Our tests had no ²H, and no ¹⁴N in a molecule. Where water or a CH₃, NH₃ or NH₄ group turns, a measured coupling is an average, and can be far smaller.", "The remaining notes are on the crystal's structure and ground state.", "In a crystal of molecules, the gap in r²SCAN+rVV10 was typically 35 to 45% narrower than by G₀W₀ in our tests."], "caution": "Some of these results are doubtful; see the notes after them.", "structure": {"cell": {"a": 23.525, "b": 7.171, "c": 8.716, "beta": 94.15}, "sites": [["C", "4e", 0, 0.0552, 0.25], ["C", "4e", 0, 0.6675, 0.25], ["C", "8f", 0.0384, 0.2354, 0.8486], ["C", "8f", 0.039, 0.041, 0.8487], ["C", "8f", 0.0809, 0.0622, 0.4549], ["C", "8f", 0.1326, 0.4912, 0.6412], ["C", "8f", 0.1551, 0.2432, 0.2713], ["C", "8f", 0.1865, 0.4535, 0.064], ["H", "4e", 0, 0.2063, 0.25], ["H", "4e", 0, 0.5164, 0.25], ["H", "8f", 0.0684, 0.3106, 0.9263], ["H", "8f", 0.0693, 0.2082, 0.4651], ["H", "8f", 0.0843, -0.0009, 0.5691], ["H", "8f", 0.0986, 0.4542, 0.5548], ["H", "8f", 0.1404, 0.3681, 0.7147], ["H", "8f", 0.177, 0.3841, 0.9537], ["H", "8f", 0.2148, 0.4291, 0.5466], ["N", "8f", 0.114, 0.6453, 0.7355], ["S", "8f", 0.1538, 0.0537, 0.396], ["S", "8f", 0.222, 0.2859, 0.1953]], "relaxed_in": "r²SCAN+rVV10", "starting_structure": "a measured one from the Crystallography Open Database"}, "values": {"sites": {"C1": {"Vzz_1e21_V_per_m2": 2.72, "asymmetry": 0.06}, "C2": {"Vzz_1e21_V_per_m2": 3.16, "asymmetry": 0.06}, "C3": {"Vzz_1e21_V_per_m2": 2.72, "asymmetry": 0.21}, "C4": {"Vzz_1e21_V_per_m2": 2.62, "asymmetry": 0.52}, "C5": {"Vzz_1e21_V_per_m2": 3.02, "asymmetry": 0.36}, "C6": {"Vzz_1e21_V_per_m2": 2.37, "asymmetry": 0.43}, "C7": {"Vzz_1e21_V_per_m2": -1.96, "asymmetry": 0.65}, "C8": {"Vzz_1e21_V_per_m2": 2.97, "asymmetry": 0.22}, "H1": {"Vzz_1e21_V_per_m2": 2.89, "asymmetry": 0.08, "isotope": "2H", "quadrupole_coupling_size_MHz": 0.199, "highest_NQR_line_MHz": 0.154}, "H2": {"Vzz_1e21_V_per_m2": 2.9, "asymmetry": 0.06, "isotope": "2H", "quadrupole_coupling_size_MHz": 0.2, "highest_NQR_line_MHz": 0.153}, "H3": {"Vzz_1e21_V_per_m2": 2.9, "asymmetry": 0.07, "isotope": "2H", "quadrupole_coupling_size_MHz": 0.201, "highest_NQR_line_MHz": 0.154}, "H4": {"Vzz_1e21_V_per_m2": 2.8, "asymmetry": 0.06, "isotope": "2H", "quadrupole_coupling_size_MHz": 0.193, "highest_NQR_line_MHz": 0.148}, "H5": {"Vzz_1e21_V_per_m2": 2.71, "asymmetry": 0.03, "isotope": "2H", "quadrupole_coupling_size_MHz": 0.187, "highest_NQR_line_MHz": 0.142}, "H6": {"Vzz_1e21_V_per_m2": 2.75, "asymmetry": 0.03, "isotope": "2H", "quadrupole_coupling_size_MHz": 0.19, "highest_NQR_line_MHz": 0.144}, "H7": {"Vzz_1e21_V_per_m2": 2.64, "asymmetry": 0.04, "isotope": "2H", "quadrupole_coupling_size_MHz": 0.182, "highest_NQR_line_MHz": 0.139}, "H8": {"Vzz_1e21_V_per_m2": 2.75, "asymmetry": 0.03, "isotope": "2H", "quadrupole_coupling_size_MHz": 0.19, "highest_NQR_line_MHz": 0.144}, "H9": {"Vzz_1e21_V_per_m2": 2.78, "asymmetry": 0.03, "isotope": "2H", "quadrupole_coupling_size_MHz": 0.192, "highest_NQR_line_MHz": 0.145}, "N": {"Vzz_1e21_V_per_m2": -6.67, "asymmetry": 0.49, "Vzz_axis": "at 50° to its shortest bond (to C)", "isotope": "14N", "quadrupole_coupling_size_MHz": 3.3, "highest_NQR_line_MHz": 2.88}, "S1": {"Vzz_1e21_V_per_m2": -21.8, "asymmetry": 0.86, "isotope": "33S", "quadrupole_coupling_size_MHz": 36.6, "highest_NQR_line_MHz": 20.4}, "S2": {"Vzz_1e21_V_per_m2": -23.1, "asymmetry": 0.76, "isotope": "33S", "quadrupole_coupling_size_MHz": 38.7, "highest_NQR_line_MHz": 21.2}}}, "ground_state": {"method": "r²SCAN+rVV10", "program": "dft", "energy_above_hull_meV_per_atom": 184, "magnetic_order": "none"}, "notes_on_the_results": {"notes": ["By Löwdin's projections, N's p orbital along the axis of Vzz holds 1.55 electrons, and the two across it 1.19 each on average. These counts move charge from anions to cations, so they compare only between sites with like neighbours, and to about 0.03 electron. In our tests such counts followed large changes of a gradient, but not always those of about 10%.", "Where the asymmetry is near 1, Vzz's sign and axis say little.", "The remaining notes are on the crystal's structure and ground state.", "Its volume ends 8% smaller than in the measured structure from which it began. The calculation leaves out thermal and zero-point expansion."]}, "run_times": {"this_property": ["r²SCAN+rVV10 single point with electric field gradients (72 atoms, 64 k-points): 24 s on 16 vCPUs (AMD EPYC).", "r²SCAN+rVV10 single point (72 atoms, 64 k-points): 41 s on 16 vCPUs (AMD EPYC).", "Together these used 17 vCPU-minutes."]}}